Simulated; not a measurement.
{"formula": "BiMg2VO6", "space_group": "Pnma", "property": "the electronic and static permittivities, Born charges and optical vibrations at Γ", "method": {"name": "the dielectric response, starting from the crystal as relaxed in PBE0", "program": "our DFT code", "run_in": "PBE0", "by_quantity": ["birefringence: PBE0, of the electrons alone, at long wavelengths; in size", "refractive index: PBE0, of the electrons alone, at long wavelengths"], "in_general": "Perturbation theory gives the electronic permittivity and, except in most magnets, the Born charges. Where it can't take the ground state's functional, another stands in. Harmonic vibrations give the ions' part. Against measurements, r²SCAN's electronic permittivity was typically 5% off (HSE06's 2%), at worst 31% high or 66% low, and the top frequency 3%. Across 120 crystals, r²SCAN's static permittivity was typically 4% off below 20, and 21% above. Our DFT code gives the electrons' response and force constants. A repeat uses VASP. Our own scripts take slopes where runs give only forces or Berry phases, impose symmetry and sum rules, find the modes, and apply Gonze and Lee's formulas.", "caveats": ["Our DFT code calculated the response to a field and the vibrations at Γ by perturbation theory in PBE0, for the relaxed crystal. The force constants come from a coarser k-mesh than usual, and are corrected by the change that r²SCAN shows between the two. The field's k-mesh was a little too coarse. So the response is corrected by two thirds of the change that r²SCAN shows from that mesh to a converged one, since HSE06's electronic permittivity changed by about that share in our tests.", "Those differ slightly, which adds to the error of any difference between the runs, and can by itself fail a check."]}, "structure": {"cell": {"a": 12.317, "b": 5.44, "c": 7.908}, "sites": [["Bi", "4c", 0.0906, 0.25, 0.0104], ["Mg", "4c", 0.4061, 0.25, 0.1875], ["Mg", "4c", 0.4139, 0.25, 0.8019], ["V", "4c", 0.1989, 0.25, 0.4828], ["O", "4c", 0.2614, 0.25, 0.2957], ["O", "4c", 0.2911, 0.25, 0.6379], ["O", "8d", 0.006, 0.5022, 0.8308], ["O", "8d", 0.1184, 0.5078, 0.4938]], "relaxed_in": "PBE0", "starting_structure": "a calculated one from the Materials Project"}, "values": {"electronic_permittivity": 3.55, "static_permittivity": 11.7, "refractive_index": 1.884, "birefringence": 0.138, "lowest_optical_vibration_at_Γ_in_cm⁻¹": 37, "highest_vibration_at_Γ_without_the_longitudinal_shift_in_cm⁻¹": 1008, "highest_vibration_at_Γ_with_the_longitudinal_shift_in_cm⁻¹": 1008}, "notes_on_the_results": {"notes": ["Our DFT code calculated the response to a field and the vibrations at Γ by perturbation theory in PBE0, for the relaxed crystal. The force constants come from a coarser k-mesh than usual, and are corrected by the change that r²SCAN shows between the two. The field's k-mesh was a little too coarse. So the response is corrected by two thirds of the change that r²SCAN shows from that mesh to a converged one, since HSE06's electronic permittivity changed by about that share in our tests. Uncorrected, its mean is 3.53.", "Electronic permittivity ε∞, with the ions held: 3.40 along a, 3.89 along b and 3.36 along c, with a mean of 3.55. Well below the gap and above the vibrations, the mean gives a refractive index of 1.884, and the birefringence is 0.138.", "Born charges in e, as means over directions, with their range over an element's sites: Bi +3.43, Mg +2.36 to +2.37, V +3.64, O −2.09 to −1.74.", "Static permittivity, with the ions free and the cell held: 7.89 along a, 17.3 along b and 10.0 along c, with a mean of 11.7. Of the 8.18 that the ions add to the mean, 2.09 comes from the vibration at 67 cm⁻¹ (kinetic energy 41% O, 37% Bi and 18% V), 1.08 from that at 306 cm⁻¹ (85% O and 14% Mg) and 0.71 from that at 414 cm⁻¹ (72% O and 23% Mg). The polar vibrations' mean frequency, weighted by what each adds and taken over inverse squares, is 106 cm⁻¹.", "Optical vibrations at Γ, without the longitudinal shift, run from 37 to 1008 cm⁻¹, and number 117. The lowest one's kinetic energy is 83% Bi and 11% O, and the highest one's 79% O and 19% V. With the field that a long polar wave brings, the polar vibrations reach 1001 cm⁻¹ at most, so the highest frequency is still the 1008 of one that isn't polar."]}, "run_times": {"this_calculation": ["Our DFT code, PBE0 DFPT Γ-point phonons with their ground state (40 atoms, 8 k-points): 34 min on 32 vCPUs (AMD EPYC).", "Our DFT code, r²SCAN DFPT Γ-point phonons with their ground state, 2 runs (40 atoms): 89 s (8 k-points) and 3.1 min (24 k-points) on 16 vCPUs.", "Our DFT code, PBE0 single point (40 atoms, 6 k-points): 22 s on 16 vCPUs (AMD EPYC).", "Our DFT code, PBE0 DFPT permittivity and Born charges with their ground state (40 atoms, 6 k-points): 14 min on 16 vCPUs (Intel Xeon).", "Our DFT code, r²SCAN DFPT permittivity and Born charges with their ground state (40 atoms, 6 k-points): 2.2 min on 16 vCPUs (Intel Xeon).", "Our DFT code, r²SCAN DFPT permittivity and Born charges with their ground state (40 atoms, 24 k-points, further k-points of its own for the field's response): 97 s on 16 vCPUs (Intel Xeon).", "Together these used 24 vCPU-hours."]}}